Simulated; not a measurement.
{"formula": "CaAgSb", "space_group": "P6_3mc", "property": "electronic permittivity and Born charges", "method": {"name": "HSE06 perturbation theory, with the ions held, on the structure from r²SCAN+rVV10", "program": "dft", "known_error": "In our tests of HSE06 on 19 crystals without moments, the electronic permittivity was typically 2% from the measured one, and at worst 35% too low."}, "notes": ["The indices and the reflectance, at normal incidence, hold well below the gap and above the vibrations, and the polarisability is by Clausius and Mossotti's relation. A single permittivity is a mean over directions, and the single index and the reflectance follow from the mean electronic permittivity. The principal indices are listed lowest first, and the birefringence is their spread.", "Tensors have x along a and y in the plane of a and b, and a Born tensor is that of the atom at its site's listed position, with a row for each direction of the field.", "The structure's stability wasn't tested in HSE06.", "The values leave out spin–orbit coupling.", "The remaining notes are on the crystal's structure and ground state.", "With spin–orbit coupling a gap in r²SCAN+rVV10 is usually too narrow, so it needn't be nearer the real one than the gap without."], "caution": "Some of these results are doubtful; see the notes after them.", "values": {"electronic_permittivity": 12.8, "refractive_index": 3.57, "principal_refractive_indices": [3.572, 3.572, 3.58], "birefringence": 0.008, "reflectance_below_the_gap": 0.317, "electronic_polarisability_Å3_per_formula_unit": 14.0, "electronic_permittivity_tensor": [[12.8, 0, 0], [0, 12.8, 0], [0, 0, 12.8]], "born_charges_e": [{"site": "Ca", "mean": 2.22, "tensor": [[2.29, 0, 0], [0, 2.29, 0], [0, 0, 2.08]]}, {"site": "Ag", "mean": 0.72, "tensor": [[0.58, 0, 0], [0, 0.58, 0], [0, 0, 1.01]]}, {"site": "Sb", "mean": -2.95, "tensor": [[-2.87, 0, 0], [0, -2.87, 0], [0, 0, -3.09]]}]}, "structure": {"cell": {"a": 4.718, "c": 7.642}, "sites": [["Ca", "2a", 0, 0, 0], ["Ag", "2b", "1/3", "2/3", 0.1928], ["Sb", "2b", "1/3", "2/3", 0.7847]], "relaxed_in": "r²SCAN+rVV10", "starting_structure": "a calculated one from the Open Quantum Materials Database"}, "ground_state": {"method": "r²SCAN+rVV10", "program": "dft", "energy_above_hull_meV_per_atom": 6, "magnetic_order": "none"}, "notes_on_the_results": {"notes": ["Where the gap without exact exchange is narrow or closed, as it is here, HSE06's electronic permittivity can be far off.", "The remaining notes are on the crystal's structure and ground state.", "The crystal lies 6 meV per atom above another structure of this formula, one built by analogy with a form of CaAgAs, in space group P-62m.", "In r²SCAN+rVV10, a gap as narrow as this crystal's is often half the real one, or less."]}, "run_times": {"this_property": ["HSE06 single point (6 atoms, 75 k-points): 9 s on 16 vCPUs (AMD EPYC).", "HSE06 DFPT permittivity and Born charges with their ground state (6 atoms, 75 k-points, 1,568-point non-uniform k-mesh for the field's response in a reduced basis, 18-point k-mesh for the exact exchange in that response): 9.1 min on 32 vCPUs (Intel Xeon).", "Together these used 4.9 vCPU-hours."]}}